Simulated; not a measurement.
{"fragment": "Al(C2H5)Cl", "formula": "AlC2H5Cl", "face": "η₂-CuAl(001)", "about": "Part of a network of reactions for the thermal atomic layer deposition of CuAl on itself. The slab was cut from the crystal at rev-vdW-DF2's lattice (a = 12.064, b = 4.085, c = 6.914 Å), and is 11.3 Å thick, with its lowest 70% of atoms held and Al and Cu outermost. That cell is monoclinic, with β = 124.9°. In rev-vdW-DF2 it had the lowest surface energy of 43 endings of 6 low-index faces that aren't polar, each in its smallest cell, at chemical potentials midway between those of the film's equilibria with its two neighbouring solids. In rev-vdW-DF2's tests of this slab with Cl, CO and an adatom, a finer k-mesh than the energies' moved an energy of adsorption by up to 0.02 eV (1.6%), a wider cell (where the site was the same) by 0.01 eV (1.1%), and more held layers by 0.05 eV (3.6%), where the percentages are of those energies' mean size. The film is taken to be this form of the crystal, though it may grow in another, or be amorphous.", "method": "Plane-wave PAW DFT. rev-vdW-DF2 made the structures and vibrations, from starts that learned potentials proposed, and r²SCAN+rVV10, optB88-vdW and RPBE are single points on those structures. optB88-vdW is close kin to rev-vdW-DF2, so their agreement shows little, and RPBE has no dispersion, so it binds large fragments too weakly. A star marks what is adsorbed. Each fragment is alone in its cell on a clean face, where a film that grows is crowded and rough. Energies are electronic, with no zero-point energy unless they say so. The slab is Al60Cu55, with its lowest 80 atoms held, in a cell of 1.23 nm² by 30 Å, with a dipole correction. Its k-mesh is 2×2 shifted for structures and 3×3 shifted for energies, which are extrapolated from a Gaussian smearing of 0.2 eV. Each energy had a search for lower electronic states. rev-vdW-DF2's also tested for a magnet, and the other methods have spin only where it found one. Free molecules and solids were relaxed in rev-vdW-DF2 too, in cells and meshes of their own, and each method has one cutoff for them and the slab. Atoms count as bonded within 1.22 times the sum of their covalent radii plus 0.1 Å, and hollows of different stacking aren't told apart. Wavenumbers are with the slab held still, so by the reduced mass the stretch of a bond to one of its atoms is too low, by up to about half where that atom is much the lighter.", "search": "The learned potential PET-MAD relaxed 112 starts, which were made by docking it at random sites. It then tried 64 changes to the lowest. Another learned potential relaxed 144 more starts. DFT relaxed 5 of the proposed structures.", "known_errors": ["Against 9 binding energies of H, O and small molecules on Ru, Rh and Ir, derived from measurements, the mean absolute error was 0.33 eV (29% of the mean size) in rev-vdW-DF2, 0.49 (43%) in r²SCAN+rVV10, 0.33 (29%) in optB88-vdW and 0.29 (25%) in RPBE. In rev-vdW-DF2, all of them were too strong. RPBE's error is mostly that of NH₃ and two alkanes, which it binds too weakly or not at all. In rev-vdW-DF2, 7 differences between them of over 0.2 eV (0.61 on average) were 25% off, and 100% had the right sign. So rev-vdW-DF2 missed our pass mark (0.2 eV and 25%, with differences under 50% off and 85% right in sign). Trends between faces are barely tested. No measured case had a halogen, a precursor or a large ligand, or was on Mo or a compound.", "In all 26 whole reactions that were checked against tabulated enthalpies (of metal halides, carbonyls and RuO₄), all four methods put the way from the gaseous precursor to the film too far uphill, by a mean 1.6 to 1.9 eV a molecule (47% to 57% of the mean size). Their spread doesn't show this error, and how it's shared among the steps is unknown.", "A random 75 early fragments were searched again, about three times as hard and from another seed. In rev-vdW-DF2 that found a state over 0.1 eV lower (3% of a mean formation energy) in 6 of them, by at most 0.8 eV. The larger ones among them had had about 50 to 65 starts on PET-MAD, where later ones have 112."], "first_starts_that_became_something_else_on_PET-MAD": {"AlCl* + C2H5*": 1}, "formation_energy_eV": {"reaction": "Al(solid) + 2 CH4(g) + HCl(g) → Al(C2H5)Cl* + 2 H2(g)", "rev-vdW-DF2": -0.89, "r²SCAN+rVV10": -0.75, "optB88-vdW": -1.16, "RPBE": -0.03, "range": "1.13 eV, 160% of their mean size (0.41 eV without RPBE)", "signs": "too near zero to tell"}, "in_rev-vdW-DF2": {"bonded": "Al to 2 Al and 1 Cu; Cl to 1 Al", "bonds_to_the_slab_Å": {"Al1–Cu(s)": [2.54], "Al1–Al(s)": [2.71, 2.72], "Cl9–Al(s)": [2.34]}, "own_bonds_Å": {"Al1–C2": 1.99, "C2–H3": 1.1, "C2–H4": 1.1, "C2–C5": 1.53, "C5–H6": 1.1, "C5–H7": 1.1, "C5–H8": 1.1, "Al1–Cl9": 2.33}, "bader_charge_e": -0.06, "bader_charges_e": {"Al1": 1.51, "C2": -0.64, "H3": -0.01, "H4": -0.01, "C5": 0.03, "H6": -0.03, "H7": -0.01, "H8": -0.03, "Cl9": -0.89}, "work_function_eV": {"clean": 4.09, "with_it": 4.26}, "d_band_centre_of_the_bonded_atoms_when_clean_eV": -3.45, "largest_move_of_a_slab_atom_Å": 0.28, "poses_and_their_eV_above_it_on_the_structures_mesh": [["Al to 2 Al and 1 Cu; Cl to 1 Al", 0.0], ["Al to 2 Al and 1 Cu; Cl to 1 Al", 0.03], ["Al to 3 Al and 2 Cu; Cl to 1 Al", 0.09]], "structure_Å": "Al1 0.00 0.00 1.91; C2 -0.39 -0.70 3.73; H3 0.56 -0.74 4.28; H4 -1.02 0.04 4.25; C5 -1.07 -2.08 3.72; H6 -0.44 -2.84 3.23; H7 -1.28 -2.44 4.74; H8 -2.03 -2.05 3.18; Cl9 1.15 1.99 2.31; Cu(s) -0.81 -1.35 -0.08; Al(s) -1.87 0.95 0.17; Al(s) 1.72 -1.16 0.17; Al(s) 1.51 2.57 0.07"}, "run_times": ["a search for a fragment's poses with the learned potential PET-MAD (124 atoms): 1,136 s on 16 vCPUs (Intel Xeon).", "relaxations with a learned potential, and not DFT (124 atoms): 30 s on one shared H100.", "rev-vdW-DF2 relaxation of a slab, 6 runs (115 to 124 atoms): 109 to 530 s each on 16 vCPUs (AMD EPYC, Intel Xeon).", "rev-vdW-DF2 single point on a slab, with a search for lower electronic states, 4 runs (115 to 124 atoms): 36 to 1,226 s each on 16 vCPUs (AMD EPYC, Intel Xeon).", "r²SCAN+rVV10 single point on a slab, with a search for lower electronic states, 2 runs (115 to 124 atoms): 228 to 311 s each on 16 vCPUs (AMD EPYC, Intel Xeon).", "optB88-vdW single point on a slab, with a search for lower electronic states, 2 runs (115 to 124 atoms): 135 to 140 s each on 16 vCPUs (AMD EPYC, Intel Xeon).", "RPBE single point on a slab, with a search for lower electronic states, 2 runs (115 to 124 atoms): 85 to 136 s each on 16 vCPUs (AMD EPYC, Intel Xeon).", "rev-vdW-DF2 force constants of an adsorbate by finite differences in the DFT code, 2 runs (124 atoms): 775 to 1,316 s each on 16 vCPUs (AMD EPYC, Intel Xeon)."]}